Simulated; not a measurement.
{"formula": "Na2Mg2FeH8", "space_group": "Pbam", "property": "Bader charges", "method": {"name": "r²SCAN, with Bader's analysis of the density", "program": "our DFT code", "known_error": "In our tests on over 100 crystals, our DFT code's and VASP's mean charges of an element differed by 0.01 e in the median, and by about 0.3 e at most, in perchlorates, where our DFT code's match a calculation with all the electrons."}, "notes": ["Sites are numbered by element in the order of the structure's list, and are given only where an element's atoms differ by 0.05 e or more.", "A Bader charge is not an oxidation state: in a salt it's usually smaller, and in an alloy it also counts how the atoms share the space.", "Our own script averages the atoms' charges, and gives any maximum of the density on a bond between two like atoms of a non-metal or metalloid to those atoms.", "The remaining notes are on the crystal's structure and ground state.", "The gap in r²SCAN is typically 20 to 30% too narrow, by our tests."], "values": {"mean_charges_e": {"Na": 0.85, "Mg": 1.67, "Fe": 0.2, "H": -0.66}, "charges_of_unlike_sites_e": {"H1": -0.61, "H2": -0.85, "H3": -0.58}, "mean_basin_volumes_Å3": {"Na": 9.2, "Mg": 5.7, "Fe": 11.8, "H": 10.6}}, "structure": {"cell": {"a": 5.243, "b": 10.894, "c": 4.435}, "sites": [["Na", "4g", 0.0007, 0.3598, 0], ["Mg", "4h", 0.0371, 0.129, 0.5], ["Fe", "2a", 0, 0, 0], ["H", "4g", 0.0336, 0.1454, 0], ["H", "4h", 0.1449, 0.7191, 0.5], ["H", "8i", 0.216, 0.9882, 0.2436]], "relaxed_in": "r²SCAN", "starting_structure": "a calculated one from the Materials Cloud three-dimensional crystals database, as copied in the data set Massive Atomic Diversity"}, "ground_state": {"method": "r²SCAN", "program": "our DFT code", "energy_above_hull_meV_per_atom": 0, "magnetic_order": "none"}, "run_times": {"this_property": ["Our DFT code, r²SCAN single point with Bader charges (26 atoms, 168 k-points): 11 s on 16 vCPUs (AMD EPYC)."]}}